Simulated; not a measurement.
{"formula": "Ca2Ti2O5Br2", "space_group": "I4/mmm", "property": "effective masses", "method": {"name": "r²SCAN+rVV10 without spin–orbit coupling or phonons, as the bare bands' conductivity masses, averaged over each edge's carriers at 300 K", "program": "The DFT code and BoltzTraP2 26.3.1", "known_error": "In our tests against HSE06 with spin–orbit coupling, r²SCAN's mean masses were 8% off for the electrons of 12 semiconductors and 13% off for the holes of nine, which were mostly too light."}, "notes": ["A carrier's mass is the harmonic mean over directions.", "The distance to the next band is the least at one k-point, among the states within 0.1 eV of the edge.", "Values are capped at 50 mₑ. A heavier mass is only rough, and the interpolation's noise can make it far too light.", "Coordinates of k are in the reciprocal axes of the conventional cell.", "The remaining notes are on the crystal's structure and ground state.", "The gap in r²SCAN+rVV10 is typically 20 to 30% too narrow, by our tests."], "structure": {"cell": {"a": 3.739, "c": 26.306}, "sites": [["Ca", "4e", 0, 0, 0.358], ["Ti", "4e", 0, 0, 0.0681], ["O", "2a", 0, 0, 0], ["O", "8g", 0, 0.5, 0.0883], ["Br", "4e", 0, 0, 0.1958]], "relaxed_in": "r²SCAN+rVV10", "starting_structure": "a calculated one from the Alexandria database"}, "values": {"electron_mass_mₑ": 0.92, "electron_masses_by_direction_mₑ": {"in the ab plane": 0.61, "along c": "over 50"}, "electron_density_of_states_mass_mₑ": 1.9, "effective_density_of_conduction_states_at_300_K_per_cm3": 6.8e+19, "conduction_bottom_at": "zone-boundary point k = (0, 0, 1)", "distance_to_the_next_conduction_band_eV": 0.02, "hole_mass_mₑ": 1.6, "hole_masses_by_direction_mₑ": {"in the ab plane": 1.1, "along c": "over 50"}, "hole_density_of_states_mass_mₑ": 3.6, "effective_density_of_valence_states_at_300_K_per_cm3": 1.7e+20, "valence_top_at": "zone-boundary point k = (0.5, 0.5, 0.5)", "distance_to_the_next_valence_band_eV": 0.0}, "ground_state": {"method": "r²SCAN+rVV10", "program": "dft", "energy_above_hull_meV_per_atom": 18, "magnetic_order": "none"}, "notes_on_the_results": {"notes": ["Electrons, whose edge lies at the zone-boundary point k = (0, 0, 1): 0.61 mₑ in the ab plane and over 60000 along c, with a harmonic mean of 0.92. Their density-of-states mass, with all bands and valleys, is 1.94 mₑ. At the edge's own wavevector, the next band lies 0.03 eV higher. Among the states within 0.1 eV of the edge, that vertical distance falls to about 0.02 eV.", "Holes, whose edge lies at the zone-boundary point k = (0.5, 0.5, 0.5): 1.05 mₑ in the ab plane and over 49000 along c, with a harmonic mean of 1.57. Their density-of-states mass, with all bands and valleys, is 3.56 mₑ. Two bands meet at the edge, to within 5 meV."]}, "run_times": {"this_property": ["r²SCAN+rVV10 single point with band energies, 2 runs (11 atoms, 49 k-points): 5 s (bands at 2 k-points) and 8 s (bands at 40 k-points) on 4 vCPUs (AMD EPYC).", "r²SCAN+rVV10 single point with band energies, 4 runs (11 atoms, 49 k-points): from 15 s (bands at 150 k-points) to 38 s (bands at 320 k-points) on 16 vCPUs, summing to 97 s.", "BoltzTraP2, band interpolation and Boltzmann transport (11 atoms, 4 bands, 285 irreducible k-points): 3 s on 4 vCPUs (AMD EPYC).", "Together these used 27 vCPU-minutes."]}}